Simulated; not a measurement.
{"formula": "Fr2LiBiI6", "space_group": "Fm-3m", "property": "Bader charges", "method": {"name": "r²SCAN+rVV10, with Bader's analysis of the density", "program": "our DFT code", "known_error": "In our tests on over 100 crystals, our DFT code's and VASP's mean charges of an element differed by 0.01 e in the median, and by about 0.3 e at most, in perchlorates, where our DFT code's match a calculation with all the electrons."}, "notes": ["A Bader charge is not an oxidation state: in a salt it's usually smaller, and in an alloy it also counts how the atoms share the space.", "Our own script averages the atoms' charges, and gives any maximum of the density on a bond between two like atoms of a non-metal or metalloid to those atoms.", "The values leave out spin–orbit coupling.", "The remaining notes are on the crystal's structure and ground state.", "Nearly all the compounds of Fr from which the hull is built are copies of like elements' compounds, so a missing competing phase is likelier than usual.", "Without spin–orbit coupling, the gap in r²SCAN+rVV10 of a compound of Pb, Bi or Po can be far wider than the real one, as it is in PbTe and Bi₂Te₃.", "With spin–orbit coupling a gap in r²SCAN+rVV10 is usually too narrow, so it needn't be nearer the real one than the gap without."], "structure": {"cell": {"a": 11.988}, "sites": [["Fr", "8c", 0.25, 0.25, 0.25], ["Li", "4a", 0, 0, 0], ["Bi", "4b", 0.5, 0.5, 0.5], ["I", "24e", 0.2454, 0, 0]], "relaxed_in": "r²SCAN+rVV10", "starting_structure": "a guess, made by putting other elements into another crystal's structure, with its cell estimated from like compounds, by learned potentials and a fit to DFT's volumes"}, "values": {"mean_charges_e": {"Fr": 0.85, "Li": 0.91, "Bi": 1.23, "I": -0.64}, "mean_basin_volumes_Å3": {"Fr": 47.0, "Li": 4.2, "Bi": 23.5, "I": 51.5}}, "ground_state": {"method": "r²SCAN+rVV10", "program": "our DFT code", "energy_above_hull_meV_per_atom": 18, "magnetic_order": "none"}, "run_times": {"this_property": ["Our DFT code, r²SCAN+rVV10 single point with Bader charges (10 atoms, 5×5×5 k-mesh): 42 s on 4 vCPUs (Intel Xeon)."]}}